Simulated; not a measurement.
{"formula": "Ca2InRuO6", "space_group": "P2_1/c", "property": "phonon spectrum", "method": {"name": "harmonic phonons by finite displacements in r²SCAN", "program": "The DFT code for the forces and phonopy 4.13 for the interpolation, with our own scripts for the force constants and sums", "known_error": "In our tests of r²SCAN on magnetic insulators, mostly with a U, the highest optical frequency at Γ, without any longitudinal shift, was typically 1% from the measured one and at worst 35% (17 crystals), and the entropy, which lacks the spins' part, up to 22% too low (4)."}, "notes": ["The force constants are from frozen waves at 8 distinct wavevectors, on a superlattice that is at least 10 Å across.", "Its magnetic state has less symmetry than its space group, as has any distortion that comes with it, which can split modes, and where it makes two kinds of one named point, the softer is listed.", "The LO–TO splitting is from Born charges and ε∞ found by perturbation theory with PBEsol+U, on the crystal as relaxed in PBEsol+U, with a U of 3.5 eV on Ru, so the longitudinal modes and the highest frequency are less sure than the rest.", "The sums over the modes are given whether or not the crystal survives to each temperature, and leave out anharmonicity, thermal expansion and the spins' part.", "An instability between the calculated wavevectors could be missed, as could a weak one to a uniform strain.", "The Debye temperature is that of a Debye spectrum with the same mean frequency, and can lie far from the usual one, which rests on the sound waves.", "The dispersion's lines are in the reciprocal axes of the conventional cell, and run from Γ up to the wave that doubles the primitive cell. A point with * is interpolated, which is least sure for the lowest branches, and can make a real mode imaginary. At ζ = 0 the longitudinal modes have their shift for that direction. The moments make some equivalent directions unlike. Each line is only one of those, and its indices don't say which.", "Wavevectors q are in the reciprocal axes of the conventional cell.", "The remaining notes are on the crystal's structure and ground state.", "r²SCAN can choose the wrong magnetic order, or give one to a crystal that really has none."], "caution": "The crystal's structure or ground state is in some doubt; see the notes after the results.", "structure": {"cell": {"a": 5.462, "b": 5.677, "c": 9.534, "beta": 124.8}, "sites": [["Ca", "4e", 0.2644, 0.0587, 0.7486], ["In", "2a", 0, 0, 0], ["Ru", "2d", 0.5, 0, 0.5], ["O", "4e", 0.1575, 0.039, 0.2628], ["O", "4e", 0.2611, 0.6884, 0.0516], ["O", "4e", 0.3756, 0.2138, 0.0585]], "relaxed_in": "r²SCAN", "starting_structure": "a calculated one from the Alexandria database"}, "values": {"has_imaginary_modes": false, "highest_frequency_cm-1": 731, "optical_frequencies_at_gamma_cm-1": [99, 114, 128, 144, 147, 157, 159, 160, 166, 167, 187, 191, 198, 199, 212, 213, 216, 223, 225, 228, 250, 256, 258, 264, 271, 286, 297, 307, 307, 318, 323, 355, 369, 369, 371, 377, 391, 406, 425, 427, 429, 430, 433, 457, 458, 520, 529, 537, 542, 548, 565, 576, 580, 582, 671, 710, 731], "frequencies_at_zone_boundary_cm-1": {"q = (0, 0, 1/2)": [69, 69, 79, 79, 126, 126, 140, 140, 157, 158, 176, 176, 182, 182, 186, 186, 200, 201, 212, 212, 228, 229, 241, 242, 262, 263, 270, 270, 290, 292, 304, 304, 331, 332, 358, 359, 372, 373, 389, 390, 423, 423, 428, 429, 445, 446, 454, 455, 528, 529, 544, 544, 553, 554, 578, 579, 694, 694, 724, 724], "q = (1/2, 0, 0)": [87, 91, 106, 111, 115, 118, 126, 135, 143, 146, 148, 152, 182, 183, 196, 198, 201, 204, 215, 218, 229, 238, 245, 249, 256, 262, 263, 270, 272, 288, 317, 318, 328, 333, 355, 357, 376, 379, 384, 390, 404, 405, 415, 419, 444, 461, 476, 478, 483, 499, 502, 508, 567, 571, 577, 595, 714, 718, 723, 723], "q = (1/2, 0, 1/2)": [91, 91, 105, 105, 120, 120, 132, 132, 140, 140, 147, 147, 177, 177, 196, 197, 207, 207, 223, 223, 230, 230, 236, 236, 258, 259, 266, 266, 294, 294, 309, 309, 333, 334, 358, 360, 374, 374, 393, 393, 397, 398, 421, 421, 452, 452, 474, 474, 494, 494, 545, 545, 565, 565, 582, 582, 704, 704, 721, 721], "q = (0, 1/2, 1/2)": [93, 94, 106, 107, 120, 120, 128, 128, 133, 133, 160, 161, 183, 184, 208, 209, 209, 209, 224, 225, 231, 231, 233, 233, 250, 250, 274, 274, 282, 282, 320, 320, 331, 332, 360, 361, 382, 382, 387, 387, 410, 411, 421, 421, 447, 449, 461, 461, 486, 487, 505, 506, 576, 577, 589, 589, 718, 719, 719, 719], "q = (1/2, 1/2, 1/2)": [94, 95, 98, 98, 131, 131, 138, 138, 138, 138, 149, 149, 157, 158, 190, 190, 196, 196, 214, 214, 226, 226, 232, 233, 247, 248, 272, 272, 303, 304, 317, 318, 330, 332, 369, 369, 379, 379, 398, 398, 398, 398, 424, 425, 459, 459, 461, 462, 530, 530, 557, 558, 564, 565, 588, 588, 673, 674, 707, 710], "q = (0, 1/2, 0)": [96, 96, 103, 103, 122, 123, 134, 134, 146, 146, 165, 165, 171, 171, 188, 188, 198, 198, 214, 214, 226, 227, 239, 239, 267, 267, 276, 276, 284, 284, 313, 313, 341, 341, 351, 351, 376, 377, 406, 407, 412, 413, 416, 417, 440, 440, 461, 461, 504, 504, 536, 536, 569, 570, 587, 587, 706, 706, 717, 717], "q = (1/2, 1/2, 0)": [99, 99, 109, 109, 123, 124, 131, 131, 142, 142, 148, 149, 156, 157, 180, 180, 197, 197, 219, 220, 226, 226, 234, 235, 261, 262, 272, 272, 301, 302, 329, 330, 333, 334, 359, 360, 373, 374, 396, 396, 404, 404, 421, 422, 449, 449, 468, 468, 511, 511, 561, 561, 567, 567, 581, 581, 688, 689, 710, 710]}, "dispersion_cm-1": {"(ζ, 0, 0)": {"ζ = 0": [0, 0, 0, 99, 117, 128, 144, 149, 157, 159, 160, 166, 174, 187, 191, 199, 199, 212, 213, 223, 225, 228, 250, 255, 256, 258, 264, 273, 286, 297, 307, 307, 318, 324, 355, 369, 371, 377, 377, 391, 424, 425, 429, 430, 433, 457, 458, 466, 520, 529, 537, 543, 548, 576, 577, 582, 671, 695, 710, 731], "ζ = 1/4*": [53, 69, 96, 111, 112, 122, 135, 136, 146, 147, 159, 159, 170, 187, 188, 194, 196, 209, 218, 219, 229, 233, 243, 250, 259, 262, 267, 275, 283, 289, 299, 320, 327, 329, 356, 367, 371, 373, 379, 388, 412, 415, 422, 423, 443, 462, 468, 472, 502, 503, 517, 546, 560, 562, 579, 585, 694, 708, 718, 728], "ζ = 1/2": [87, 91, 106, 111, 115, 118, 126, 135, 143, 146, 148, 152, 182, 183, 196, 198, 201, 204, 215, 218, 229, 238, 245, 249, 256, 262, 263, 270, 272, 288, 317, 318, 328, 333, 355, 357, 376, 379, 384, 390, 404, 405, 415, 419, 444, 461, 476, 478, 483, 499, 502, 508, 567, 571, 577, 595, 714, 718, 723, 723]}, "(0, ζ, 0)": {"ζ = 0": [0, 0, 0, 100, 114, 129, 145, 147, 157, 159, 160, 167, 167, 187, 191, 198, 209, 213, 214, 216, 223, 225, 228, 256, 258, 264, 268, 271, 290, 297, 307, 311, 318, 323, 369, 369, 371, 377, 391, 399, 406, 425, 427, 430, 433, 435, 458, 468, 520, 529, 537, 542, 565, 573, 580, 582, 671, 694, 710, 731], "ζ = 1/4*": [55, 57, 101, 114, 116, 119, 133, 140, 152, 155, 158, 166, 168, 178, 187, 188, 196, 203, 212, 225, 225, 226, 240, 251, 253, 261, 277, 280, 286, 292, 311, 315, 325, 330, 356, 359, 374, 380, 396, 406, 406, 421, 423, 427, 435, 436, 461, 466, 513, 514, 530, 541, 566, 575, 585, 586, 686, 699, 711, 729], "ζ = 1/2": [96, 96, 103, 103, 122, 123, 134, 134, 146, 146, 165, 165, 171, 171, 188, 188, 198, 198, 214, 214, 226, 227, 239, 239, 267, 267, 276, 276, 284, 284, 313, 313, 341, 341, 351, 351, 376, 377, 406, 407, 412, 413, 416, 417, 440, 440, 461, 461, 504, 504, 536, 536, 569, 570, 587, 587, 706, 706, 717, 717]}, "(0, 0, ζ)": {"ζ = 0": [0, 0, 0, 99, 119, 128, 144, 151, 157, 159, 160, 166, 175, 187, 191, 198, 199, 212, 216, 223, 225, 228, 250, 256, 258, 259, 264, 271, 286, 298, 307, 307, 318, 323, 355, 369, 371, 377, 377, 405, 422, 425, 429, 430, 433, 447, 457, 458, 520, 529, 537, 546, 548, 576, 577, 582, 671, 694, 710, 731], "ζ = 1/4*": [37, 42, 74, 92, 107, 124, 141, 152, 154, 164, 164, 174, 181, 187, 193, 193, 197, 200, 212, 219, 224, 230, 246, 256, 260, 260, 264, 272, 286, 298, 304, 304, 325, 328, 355, 366, 371, 375, 381, 400, 420, 427, 429, 429, 436, 450, 453, 458, 524, 529, 538, 547, 548, 568, 578, 580, 681, 695, 715, 730], "ζ = 1/2": [69, 69, 79, 79, 126, 126, 140, 140, 157, 158, 176, 176, 182, 182, 186, 186, 200, 201, 212, 212, 228, 229, 241, 242, 262, 263, 270, 270, 290, 292, 304, 304, 331, 332, 358, 359, 372, 373, 389, 390, 423, 423, 428, 429, 445, 446, 454, 455, 528, 529, 544, 544, 553, 554, 578, 579, 694, 694, 724, 724]}}, "density_of_states": {"bin_width_cm-1": 40, "percent_of_modes": [0, 1, 7, 11, 9, 10, 8, 6, 6, 8, 7, 6, 3, 4, 6, 0, 0, 5, 1]}, "mean_frequency_cm-1": 332, "mean_frequency_by_element_cm-1": {"Ca": 210, "In": 178, "Ru": 266, "O": 408}, "debye_temperature_of_the_mean_frequency_K": 636, "widest_gap_cm-1": 76, "branch_groups": [{"branches": 34, "range_cm-1": [0, 341], "kinetic_energy_percent": {"O": 37, "Ca": 33, "In": 17, "Ru": 13}}, {"branches": 22, "range_cm-1": [351, 595], "kinetic_energy_percent": {"O": 89}}, {"branches": 4, "range_cm-1": [671, 731], "kinetic_energy_percent": {"O": 95}}], "zero_point_energy_meV_per_atom": 61.7, "vibrational_free_energy_meV_per_atom": {"50 K": 62, "100 K": 60, "200 K": 51, "298 K": 34, "600 K": -54, "1000 K": -228}, "vibrational_entropy_J_per_K_mol_atoms": {"50 K": 0.9, "100 K": 4.4, "200 K": 12.8, "298 K": 20.0, "600 K": 35.3, "1000 K": 47.5}, "isochoric_heat_capacity_J_per_K_mol_atoms": {"50 K": 2.6, "100 K": 8.1, "200 K": 16.0, "298 K": 19.8, "600 K": 23.4, "1000 K": 24.4}, "isochoric_specific_heat_at_298_K_J_per_g_K": 0.504, "mean_on_site_force_constant_N_per_m": {"Ca": 122, "In": 270, "Ru": 548, "O": 183}, "rms_displacement_along_one_axis_at_298_K_Å": {"Ca": 0.084, "In": 0.063, "Ru": 0.054, "O": 0.084}, "rms_displacement_along_one_axis_at_0_K_Å": {"Ca": 0.048, "In": 0.032, "Ru": 0.029, "O": 0.057}, "rms_displacement_by_axis_at_298_K_Å": {"Ca": {"a": 0.083, "b": 0.078, "c": 0.087}, "In": {"a": 0.064, "b": 0.061, "c": 0.065}, "Ru": {"a": 0.055, "b": 0.053, "c": 0.055}, "O": {"a": 0.083, "b": 0.082, "c": 0.085}}}, "ground_state": {"method": "r²SCAN", "program": "dft", "energy_above_hull_meV_per_atom": 0, "magnetic_order": "antiferromagnetic"}, "notes_on_the_results": {"notes": ["The optical frequencies at Γ are without the shift of the longitudinal modes, which takes none above the highest.", "The zone's boundary is listed only where a wave doubles the cell. The softest mode there has 34% of its kinetic energy on In, 24% on O, 23% on Ru and 19% on Ca, and moves the atoms mostly along a.", "The forces are those of its calculated antiferromagnetic order at 0 K.", "The remaining notes are on the crystal's structure and ground state.", "Without a U, the gap in r²SCAN of a compound with moments on an open d shell can be several times too narrow.", "The ground state leaves out spin–orbit coupling, which is strong on Ru, and can change or remove the moments, and with them the order and any gap."]}, "run_times": {"this_property": ["r²SCAN single point, 289 runs (spin-polarised): from 32 s (40 atoms, 4×4×4 k-mesh) to 2.0 min (80 atoms, 32 k-points) on 16 vCPUs (AMD EPYC), summing to 5.5 h.", "PBEsol+U single point, 2 runs (40 atoms, spin-polarised): 11 s (24 k-points) and 35 s (90 k-points) on 16 vCPUs (AMD EPYC).", "PBEsol+U relaxation (40 atoms, 24 k-points, spin-polarised, 5 steps): 23 s on 16 vCPUs (AMD EPYC).", "PBEsol+U single point with band energies, 2 runs (40 atoms, 90 k-points, spin-polarised): 64 s (bands at 33 k-points) and 91 s (bands at 93 k-points) on 16 vCPUs (AMD EPYC).", "PBEsol+U DFPT permittivity and Born charges with their ground state (40 atoms, 48 k-points, further k-points of its own for the field's response, spin-polarised): 3.2 min on 16 vCPUs (AMD EPYC).", "phonopy, phonon spectrum and thermal properties from given force constants (20 atoms): 9 s on 4 vCPUs (AMD EPYC).", "phonopy, phonon density of states from given force constants (20 atoms): 4 s on 4 vCPUs (AMD EPYC).", "phonopy, phonon dispersion from given force constants (20 atoms): 1 s on 4 vCPUs (AMD EPYC).", "Together these used 89 vCPU-hours."]}}